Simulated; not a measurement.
{"formula": "Cu2CdGeTe4", "space_group": "I-42m", "property": "vacancy", "of": {"defect": "Cu vacancy", "charge": 0}, "method": {"name": "r²SCAN+rVV10 supercell, relaxed in a fixed cell", "program": "dft", "known_error": "In 25 pure metals the vacancy's energy was 0.3 eV from the measured one on average and up to 1.1 eV off, and five vacancies other than O's in compounds with a gap were 0.2 to 1.1 eV too low; no alloy or metallic compound was checked, and of magnetic compounds only two oxides, whose O vacancies were 0.3 and 0.9 eV too high."}, "notes": ["It is in a supercell of 64 atoms that repeats every 12.3 Å.", "In the compound the chemical potential of Cu is at most its element's, and wherever it is lower, the vacancy costs less by as much.", "This functional tends to spread holes that may really be localised, with a distortion and a deep level, and no starting structure was made to localise a single one.", "Only the neutral defect was calculated, though in a crystal with a gap a charged one may cost less.", "The values leave out spin–orbit coupling.", "The remaining notes are on the crystal's structure and ground state.", "r²SCAN+rVV10 puts Cu's and Ag's filled d levels too high, so such a compound's gap is typically 0.6 to 1.1 eV too narrow, and can close.", "With spin–orbit coupling a gap in r²SCAN+rVV10 is usually too narrow, so it needn't be nearer the real one than the gap without."], "caution": "Some of these results are doubtful; see the notes after them.", "values": {"formation_energy_with_its_atom_put_in_its_element_eV": 0.12, "the_same_with_no_atom_moved_eV": 0.37, "element_as": "fcc Cu (space group Fm-3m)", "change_of_net_moment_muB": null}, "structure": {"cell": {"a": 6.151, "c": 11.914}, "sites": [["Cu", "4d", 0, 0.5, 0.25], ["Cd", "2a", 0, 0, 0], ["Ge", "2b", 0, 0, 0.5], ["Te", "8i", 0.2359, 0.2359, 0.3623]], "relaxed_in": "r²SCAN+rVV10", "starting_structure": "a calculated one from the Materials Project"}, "ground_state": {"method": "r²SCAN+rVV10", "program": "dft", "energy_above_hull_meV_per_atom": 13, "magnetic_order": "none"}, "notes_on_the_results": {"notes": ["Relaxing moves the nearest atoms: 4 Te by 0.15 Å inwards.", "It has no moment in this cell, where both spins share an odd number of electrons equally, though a lone vacancy would have at least one unpaired. The crystal's gap in r²SCAN+rVV10 is 0.16 eV, and the vacancy leaves 1.0 holes in the valence band or near it. Electrons or holes crowd the band of so small a cell, and an estimate of that, 0.12 eV, has been taken off the energy. Even so, the vacancy's energy can lie 0.5 eV from a lone one's.", "A learned potential (PET-OMat) gave DFT its first guess, and found no other low minimum by pushing the atoms around this vacancy. Two further starting structures for DFT had a new bond between two of the vacancy's anions. Those gave no clearly lower form."]}, "run_times": {"this_property": ["The learned potential PET-OMat, relaxations of a supercell with a vacancy (63 atoms, 1 defect position): 37 s on 16 vCPUs (AMD EPYC).", "r²SCAN+rVV10 relaxation in a fixed cell, 4 runs (9 k-points): from 53 s (64 atoms, 4 steps) to 3.1 min (63 atoms, 7 steps) on 16 vCPUs (AMD EPYC), summing to 7.2 min.", "r²SCAN+rVV10 single point, 8 runs (63 atoms): from 41 s (9 k-points) to 2.5 min (9 k-points, spin-polarised) on 16 vCPUs (AMD EPYC), summing to 14 min.", "r²SCAN+rVV10 single point (8 atoms, 72 k-points): 12 s on 4 vCPUs (AMD EPYC).", "Together these used 5.8 vCPU-hours.", "Its runs, timed or not, include those on the perfect crystal, but not any shared ones behind its element's energy."]}}